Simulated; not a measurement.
{"formula": "V6MoCr", "space_group": "Cmmm", "property": "electric field gradients and quadrupole couplings", "method": {"name": "r²SCAN", "program": "dft", "known_error": "In our tests on 74 crystals, none a known magnet or with a U, 83 quadrupole couplings lay typically 10% from the measured ones, but small ones can be far off, and in four salts with nearly degenerate d orbitals Fe's Mössbauer splittings were mostly 1.6 to 3 times too large."}, "notes": ["The gradients are for atoms at rest. Vzz is the tensor's principal value of largest size. A coupling is the size of eQVzz/h, for the isotope's tabulated quadrupole moment Q (Stone, IAEA, INDC(NDS)-0833, 2021). A site's number counts its element's sites in the structure's order.", "The gradients are those of the magnetic state, whose order, uneven filling of the orbitals or slight distortion can give a site a gradient or an asymmetry that the structure's symmetry forbids. Where it makes a site's atoms differ, the largest is given. An NQR line leaves out the hyperfine field of that order, which would split it.", "The remaining notes are on the crystal's structure and ground state.", "r²SCAN puts the magnetic metals Cr, Fe and Co too low in energy beside many of their compounds, so one that has been made can seem unstable, most of all where that element is among its competing phases.", "r²SCAN can give a metal moments that are too large, or that the real one lacks, and can choose the wrong order."], "caution": "Some of these results are doubtful; see the notes after them.", "values": {"sites": {"V1": {"Vzz_1e21_V_per_m2": 0.73, "asymmetry": 0.64, "Vzz_axis": "along c", "isotope": "51V", "quadrupole_coupling_size_MHz": 0.916, "highest_NQR_line_MHz": 0.188}, "V2": {"Vzz_1e21_V_per_m2": -0.28, "asymmetry": 0.42, "Vzz_axis": "along c", "isotope": "51V", "quadrupole_coupling_size_MHz": 0.351, "highest_NQR_line_MHz": 0.074}, "V3": {"Vzz_1e21_V_per_m2": -0.36, "asymmetry": 0.35, "Vzz_axis": "along a", "isotope": "51V", "quadrupole_coupling_size_MHz": 0.448, "highest_NQR_line_MHz": 0.095}, "Mo": {"Vzz_1e21_V_per_m2": 3.79, "asymmetry": 0.71, "isotope": "95Mo", "quadrupole_coupling_size_MHz": 2.02, "highest_NQR_line_MHz": 0.56}, "Cr": {"Vzz_1e21_V_per_m2": 0.28, "asymmetry": 0.32, "isotope": "53Cr", "quadrupole_coupling_size_MHz": 1.01, "highest_NQR_line_MHz": 0.512}}}, "structure": {"cell": {"a": 6.008, "b": 8.62, "c": 4.137}, "sites": [["V", "4e", 0.25, 0.25, 0], ["V", "4h", 0.2523, 0, 0.5], ["V", "4j", 0, 0.2554, 0.5], ["Mo", "2a", 0, 0, 0], ["Cr", "2b", 0.5, 0, 0]], "relaxed_in": "r²SCAN", "starting_structure": "a calculated one from the Alexandria database"}, "ground_state": {"method": "r²SCAN", "program": "dft", "energy_above_hull_meV_per_atom": 35, "magnetic_order": "antiferromagnetic"}, "notes_on_the_results": {"notes": ["At V3, a coarser mesh of k-points changes the gradient by 8%.", "By Löwdin's projections, V1's d orbitals hold 4.00 electrons, and dxy + dx²−y² − (dxz + dyz)/2 − dz² is −0.09, with z along the axis of Vzz; V2's d orbitals hold 3.98 electrons, and dxy + dx²−y² − (dxz + dyz)/2 − dz² is 0.00, with z along the axis of Vzz; V3's d orbitals hold 4.01 electrons, and dxy + dx²−y² − (dxz + dyz)/2 − dz² is −0.01, with z along the axis of Vzz. These counts move charge from anions to cations, so they compare only between sites with like neighbours, and to about 0.03 electron. A positive imbalance makes Vzz more positive, but uneven p orbitals, which aren't counted, often outweigh it.", "At Mo and Cr, a coarser mesh of k-points may change the gradient by up to a quarter, or by 0.04 × 10²¹ V/m² where it is small."]}, "run_times": {"this_property": ["r²SCAN single point with electric field gradients, 2 runs (16 atoms, spin-polarised): 91 s (420 k-points) and 2.3 min (880 k-points) on 16 vCPUs (AMD EPYC).", "r²SCAN single point (16 atoms, 432 k-points, spin-polarised): 87 s on 16 vCPUs (AMD EPYC).", "Together these used 84 vCPU-minutes."]}}